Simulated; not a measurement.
{"formula": "Sr3Ni6As2P4", "space_group": "Immm", "property": "optical response and colour of a metal", "method": {"name": "r²SCAN", "program": "dft", "known_error": "In our tests on 21 metals, its reflectance near 633 nm missed the measured one by 4 percentage points in the median, but by 19 to 28 in copper, TiN and AuAl₂, and in an earlier test by 38 in VN."}, "notes": ["The spectrum is that of independent particles, without local fields or spin–orbit coupling. The free electrons' damping isn't calculated, but taken as 0.1 eV. The transitions between bands are smeared by 0.1 eV, and their lifetimes, which would smooth peaks and dips, are left out.", "A reflectance is a flat surface's at normal incidence, and the colour is that of its mirror reflection in daylight. They and ε are means over polarisations. The film is free-standing and has that mean ε, and the sunlight is AM1.5G. The sphere is far smaller than the wavelength, and a value for a range is a mean over photon energy.", "The lowest plasmon is taken as the first energy at which ε₁ rises through zero with an ε₂ under 2, or under 5 if that zero is sharp. The strongest peak of energy loss can lie far higher. Over 8 eV ε₁ often grazes zero, so the plasmon can be many eV wide, and another zero could have counted. Its energy hasn't been tested against measurement."], "values": {"unscreened_plasma_energy_of_free_electrons_eV": 4.09, "least_unscreened_plasma_energy_over_polarisations_eV": 2.99, "polarisation_of_plasmon_and_onset": "along a", "lowest_plasmon_eV": 16.09, "interband_onset_eV": null, "reflectance_percent": {"450 nm": 30, "550 nm": 41, "633 nm": 51, "650 nm": 53}, "permittivity_at_633_nm": {"ε1": -2.4, "ε2": 5.8}, "interband_ε2": {"0.5 eV": 61, "0.75 eV": 37, "1 eV": 21, "1.25 eV": 12, "1.5 eV": 9.2, "2 eV": 5.6, "3 eV": 5.4, "5 eV": 6.7}, "plasmonic_quality_−ε1/ε2_at_633_nm": 0.41, "colour_CIELAB": {"L*": 70, "a*": 6, "b*": 14, "C*": 16}, "sunlight_absorbed_by_an_opaque_piece_percent": 42, "daylight_through_a_10_nm_film_percent": 53, "width_of_hyperbolic_range_eV": 0.0, "absorption_of_a_small_sphere_in_water_um2_per_um3": {"400 to 700 nm": 30, "700 to 1350 nm": 8.9}, "mean_interband_ε2_from_800_to_2500_nm": 25}, "structure": {"cell": {"a": 3.939, "b": 11.121, "c": 11.849}, "sites": [["Sr", "2a", 0, 0, 0], ["Sr", "4i", 0, 0, 0.326], ["Ni", "4h", 0, 0.2544, 0.5], ["Ni", "8l", 0, 0.2474, 0.1739], ["As", "4g", 0, 0.3574, 0], ["P", "8l", 0, 0.3469, 0.3359]], "relaxed_in": "r²SCAN", "starting_structure": "a calculated one, made by putting other elements into a structure from the Materials Project or the Crystallography Open Database and relaxing it with the learned potential PET-OMat"}, "ground_state": {"method": "r²SCAN", "program": "dft", "energy_above_hull_meV_per_atom": 50, "magnetic_order": "none"}, "notes_on_the_results": {"notes": ["The free electrons' plasma energy is 4.09 eV (5.0 along a, 3.0 along b and 4.1 along c). The plasmon is given for light polarised along a, where the crystal conducts best. That polarisation's ε₁ first rises through zero at 2.02 eV, but with an ε₂ of 7.6 that is too damped to count as a plasmon. The lowest zero that is sharp, or has little loss, is the plasmon at 16.09 eV.", "Up to 8 eV, the mean ε₂ of the transitions between bands has a local peak of 8.3 at 4.4 eV. For light polarised along a, the ε₂ of the transitions between bands is already over 1 at 0.3 eV, the lowest energy that is looked at, so no onset is given. A clear window, in which it stays under 1 just above the plasmon, is looked for only where the plasmon lies under 5 eV.", "At 633 nm, by axis, ε is −0.75 + 7.5i along a, −6.0 + 2.6i along b and −0.30 + 7.2i along c. Depending on the polarisation, it reflects 40% along a, 76% along b and 38% along c, a contrast of 38 points.", "Between 0.5 and 5 eV, a small sphere of it in water absorbs with its most prominent peak at 2.11 eV, where its cross-section for each volume is 51 μm² per μm³ and ε is −3.4 + 2.0i for the polarisation that absorbs most. The sphere's plasmon needs ε₁ near −3.5 and a small ε₂.", "From 1.99 eV to 2.45 eV, ε₁ is negative for one polarisation and positive for another, and that is the widest of several such stretches. But to count as hyperbolic it has to be larger in size than ε₂ in both, and no such range is 0.05 eV wide. Within that stretch it comes nearest at 2.12 eV, where ε is 1.0 + 8.2i along a, −3.3 + 2.0i along b and 1.3 + 8.5i along c."]}, "run_times": {"this_property": ["r²SCAN single point with independent-particle optics (15 atoms, 288 k-points, 144-point k-mesh for the optics, 219 bands, k·p interpolation between the k-points): 90 s on 16 vCPUs (Intel Xeon)."]}}